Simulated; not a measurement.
{"molecule": "SeF6", "what": "The cross section and rate for the ionisation of selenium hexafluoride by electrons, with its polarisability, in the gas", "formula": "F6Se", "about": "Each species is calculated as one molecule in vacuum, in its lowest form found. Molecules are chosen to fill series, and some have never been made.", "series": ["The ions of MF6, in the gas", "The ions of SeFₙ, in the gas"], "method": {"structure": "The lowest form found of the neutral, a singlet, from starts that the learned potential OrbMol-v2 proposed. It was relaxed in ωB97X-D3(BJ), in PySCF.", "cross_section": "The binary-encounter-Bethe (BEB) model of Kim and Rudd (Phys. Rev. A 50, 3954), a formula with no fitted constant, on the binding and kinetic energies of Hartree–Fock orbitals from PySCF 2.15.1. Those are in def2-TZVP. The level with the largest share (100%) of the orbital that ωB97X-D3(BJ)'s ion lacks is moved to ωB97M-V's vertical ionisation energy, as is any that lies above that, and the others keep Hartree–Fock's energies, which are often too deep. The rates depend strongly on those levels, so they're rougher than the peak. It's the total over all the ions that a collision gives, but leaves out excitation followed by autoionisation. Orbitals of like energies are listed together. Atoms beyond Ne have that basis uncontracted, and SBKJC core potentials, after Huo and Kim (Chem. Phys. Lett. 319, 576). Ionisation from those cores is left out.", "on_G₀W₀'s_levels": "The same sum, on ωB97X-D3(BJ)'s orbitals in that basis, with their binding energies from PySCF's G₀W₀ (density-fitted, by analytic continuation), and with no level moved. Each estimates a band of the photoelectron spectrum, without spin–orbit coupling, though beyond about 20 eV a real band often breaks up into satellites. Levels that DFT puts deeper than 40 eV only keep DFT's energies, and are marked so. A level's make-up is Löwdin's, in the free atoms' orbitals.", "dipole_and_polarisability": "ωB97M-V without its VV10 term, in PySCF, with all electrons in x2c-TZVPPall and diffuse functions. The polarisability is the electronic part alone, from the dipole in small static fields."}, "checks_against_measurements": ["On 13 measured peak cross sections of main-group molecules (etchants, CO2 and halides of Si, Ga, Ge and Sn), BEB on Hartree–Fock's levels is off by a mean of 1.54 Å² (20.6%), and it misses the limits that were set beforehand (20% in values, 50% in their differences, and 85% of those with the right sign). Its mean signed error is -9.8%, and its largest is 3.71 Å². Its differences between related molecules are 38% off, and 10 of the 11 that are clearly not zero have the right sign. On those 13, BEB on G₀W₀'s levels is off by 22.7%, and misses the limits too. On 7 more (alcohols, oxides of nitrogen and C2H2), which are too few to judge, the two are off by 12.5% and 20.6%, or 16.1% and 19.5% with a rough value for SiMe4.", "The rates, and the cross sections away from the peak, aren't checked.", "On 240 measured photoelectron bands up to 20 eV, of 50 small closed-shell molecules with no metal (matched in order), G₀W₀ is off by a mean of 0.24 eV (1.6%) and at most 1.0 eV, which passes the limit of 3% that was set beforehand. On 58 measured first bands of closed shells, many with heavy atoms, G₀W₀ is off by a mean of 0.15 eV (1.3%) and at most 0.5 eV, which passes the limit of 3% that was set beforehand. Radicals' aren't checked.", "On 16 measured polarisabilities (of hydrides, halides, three metallocenes and OsO4), ωB97M-V is off by a mean of 0.31 Å³ (3.6%), which passes the limit of 6% that was set beforehand, as do its trends. It had no case like this one, so this counts as unchecked."], "doubts": ["Some of these results are doubtful; see the notes after them."], "vertical_ionisation_energy_eV": {"ωB97M-V": 15.58, "PBE0-D3(BJ)": 15.1, "r²SCAN-D4": 14.34, "B2GP-PLYP-D3(BJ)": 15.4, "CCSD(T)": 15.94}, "Hartree–Fock_orbitals_[binding_eV,kinetic_eV,electrons]": [[18.7, 94.7, 6, "moved to the ionisation energy"], [19.3, 86.8, 10], [19.7, 88.6, 6], [21.6, 76.9, 6], [23.8, 68.8, 6], [29.3, 63.8, 2], [44.7, 109.1, 4], [45.7, 101.0, 6], [48.1, 80.6, 2], [717.8, 1013.4, 12]], "BEB_cross_section_Å²": {"20 eV": 0.369, "30 eV": 2.6, "50 eV": 5.64, "70 eV": 7.13, "100 eV": 7.99, "200 eV": 7.71, "500 eV": 5.27, "1000 eV": 3.41}, "its_peak": {"eV": 128, "Å²": 8.15}, "BEB_rate_coefficient_for_Maxwellian_electrons_m³_per_s": {"kT = 2 eV": {"value": 7e-18, "with_the_methods'_highest_and_lowest_ionisation_energies": [6e-18, 1.3e-17]}, "kT = 3 eV": {"value": 1.6e-16, "with_the_methods'_highest_and_lowest_ionisation_energies": [1.4e-16, 2.2e-16]}, "kT = 5 eV": {"value": 2.4e-15, "with_the_methods'_highest_and_lowest_ionisation_energies": [2.3e-15, 2.9e-15]}, "kT = 10 eV": {"value": 2.5e-14, "with_the_methods'_highest_and_lowest_ionisation_energies": [2.5e-14, 2.7e-14]}}, "on_G₀W₀'s_levels": {"G₀W₀_levels_[binding_eV,kinetic_eV,electrons,make-up]": [[16.1, 96.7, 6, "100% F 2p"], [17.0, 89.3, 12, "100% F 2p"], [17.6, 89.3, 4, "98% F 2p"], [18.8, 75.5, 6, "98% F 2p"], [21.4, 70.1, 6, "72% F 2p"], [26.4, 69.3, 2, "41% F 2p, 31% F 2s"], [38.2, 110.7, 4, "99% F 2s"], [39.2, 100.3, 6, "81% F 2s"], [40.8, 73.7, 2, "65% F 2s, 27% Se 4s", "DFT's"], [675.7, 1012.8, 12, "100% F 1s", "DFT's"]], "BEB_cross_section_Å²": {"20 eV": 0.757, "30 eV": 3.58, "50 eV": 6.99, "70 eV": 8.58, "100 eV": 9.42, "200 eV": 8.88, "500 eV": 5.99, "1000 eV": 3.85}, "its_peak": {"eV": 120, "Å²": 9.53}, "BEB_rate_coefficient_for_Maxwellian_electrons_m³_per_s": {"kT = 2 eV": 1.1e-17, "kT = 3 eV": 2.5e-16, "kT = 5 eV": 3.6e-15, "kT = 10 eV": 3.4e-14}, "agreement": "Its first level, at 16.07 eV, is 3% above ωB97M-V's vertical ionisation energy without its spin–orbit shift. Its peak is 17% above that on Hartree–Fock's levels, and its rate at kT = 3 eV is 57% above theirs."}, "in_ωB97M-V": {"dipole_moment_D": 0.0, "mean_polarisability_Å³": 5.31}, "atoms_in_ωB97X-D3(BJ)_Å": "Se 0.000 0.000 0.000; F -1.151 -1.191 -0.342; F 1.116 -0.793 -0.994; F 1.151 1.191 0.343; F -1.116 0.792 0.995; F 0.539 -0.903 1.324; F -0.539 0.903 -1.325", "notes_on_the_results": {"doubts": ["ωB97M-V is 0.36 eV from CCSD(T) for the vertical ionisation energy, so the main value is unsure.", "CCSD(T) is unsure, since its triples move it by 0.64 eV for the vertical ionisation energy."]}, "run_times": ["ωB97X-D3(BJ) relaxations of a neutral species, with its vibrations, and its single points in four functionals and with spin–orbit coupling, and its ions at that structure, its Hartree–Fock orbitals and its dipole in small fields, in PySCF (7 atoms): 694 s on 8 vCPUs (Intel Xeon).", "ωB97X-D3(BJ) single points of a neutral and its cation, with the neutral's Hartree–Fock orbitals and G0W0 levels, in PySCF (7 atoms): 111 s on 4 vCPUs (AMD EPYC)."]}